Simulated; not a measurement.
{"formula": "Ag3Te2", "space_group": "P-42_1m", "property": "optical response and colour of a metal", "method": {"name": "r²SCAN+rVV10", "program": "dft", "known_error": "In our tests on 21 metals, its reflectance near 633 nm missed the measured one by 4 percentage points in the median, but by 19 to 28 in copper, TiN and AuAl₂, and in an earlier test by 38 in VN."}, "notes": ["The spectrum is that of independent particles, without local fields or spin–orbit coupling. The free electrons' damping isn't calculated, but taken as 0.1 eV. The transitions between bands are smeared by 0.1 eV, and their lifetimes, which would smooth peaks and dips, are left out.", "A reflectance is a flat surface's at normal incidence, and the colour is that of its mirror reflection in daylight. They and ε are means over polarisations. The film is free-standing and has that mean ε, and the sunlight is AM1.5G. The sphere is far smaller than the wavelength, and a value for a range is a mean over photon energy. The dip is the lowest clear local minimum from 390 to 750 nm, and its place is only rough.", "r²SCAN+rVV10 puts the filled d bands of Ag too high, so any transitions from them begin too low, in a true metal by some tenths of an eV.", "The lowest plasmon is taken as the first energy at which ε₁ rises through zero with an ε₂ under 2, or under 5 if that zero is sharp. The strongest peak of energy loss can lie far higher. Over 8 eV ε₁ often grazes zero, so the plasmon can be many eV wide, and another zero could have counted. Its energy hasn't been tested against measurement."], "values": {"unscreened_plasma_energy_of_free_electrons_eV": 2.7, "polarisation_of_plasmon_and_onset": "none, as they are those of the mean ε", "lowest_plasmon_eV": 11.26, "interband_onset_eV": null, "reflectance_percent": {"450 nm": 27, "550 nm": 22, "633 nm": 18, "650 nm": 19}, "permittivity_at_633_nm": {"ε1": 3.8, "ε2": 3.3}, "dip_in_reflectance": {"wavelength_nm": 620, "reflectance_percent": 18}, "interband_ε2": {"0.5 eV": 15, "0.75 eV": 21, "1 eV": 13, "1.25 eV": 10, "1.5 eV": 6.4, "2 eV": 3.1, "3 eV": 5.7, "5 eV": 9.2}, "colour_CIELAB": {"L*": 53, "a*": -1, "b*": -10, "C*": 10}, "sunlight_absorbed_by_an_opaque_piece_percent": 65, "daylight_through_a_10_nm_film_percent": 68, "width_of_hyperbolic_range_eV": 0.0, "absorption_of_a_small_sphere_in_water_um2_per_um3": {"400 to 700 nm": 8.8, "700 to 1350 nm": 14}, "mean_interband_ε2_from_800_to_2500_nm": 13}, "structure": {"cell": {"a": 6.953, "c": 5.267}, "sites": [["Ag", "2a", 0, 0, 0], ["Ag", "4e", 0.1479, 0.6479, 0.2252], ["Te", "4e", 0.2535, 0.7535, 0.721]], "relaxed_in": "r²SCAN+rVV10", "starting_structure": "a calculated one, made by putting other elements into a structure from the Materials Project or the Crystallography Open Database and relaxing it with the learned potential PET-OMat"}, "ground_state": {"method": "r²SCAN+rVV10", "program": "dft", "energy_above_hull_meV_per_atom": 37, "magnetic_order": "none"}, "notes_on_the_results": {"notes": ["The mean ε₁ first rises through zero at 1.45 eV, but with an ε₂ of 6.9 that is too damped to count as a plasmon. The lowest zero that is sharp, or has little loss, is the plasmon at 11.26 eV.", "Up to 8 eV, the mean ε₂ of the transitions between bands has local peaks of 23 at 0.7 eV and 13 at 4.0 eV. It is already over 1 at 0.3 eV, the lowest energy that is looked at, so no onset is given. A clear window, in which it stays under 1 just above the plasmon, is looked for only where the plasmon lies under 5 eV.", "At 633 nm, depending on the polarisation, it reflects 15% across c and 24% along c, a contrast of 9 points.", "Between 0.5 and 5 eV, a small sphere of it in water absorbs with its most prominent peak at 1.70 eV, where its cross-section for each volume is 19 μm² per μm³ and ε is −0.22 + 5.1i for the polarisation that absorbs most. By 5 eV that cross-section has risen further, to 48. The sphere's plasmon needs ε₁ near −3.5 and a small ε₂.", "From 0.90 eV to 1.72 eV, ε₁ is negative for one polarisation and positive for another, and that is the widest of several such stretches. But to count as hyperbolic it has to be larger in size than ε₂ in both, and no such range is 0.05 eV wide. Within that stretch it comes nearest at 1.32 eV, where ε is −3.3 + 10i across c and 2.0 + 5.9i along c."]}, "run_times": {"this_property": ["r²SCAN+rVV10 single point with independent-particle optics (10 atoms, 250 k-points, 161 bands, k·p interpolation between the k-points): 2.1 min on 4 vCPUs (AMD EPYC)."]}}